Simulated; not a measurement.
{"formula": "MnHfSe4", "space_group": "P2/m", "property": "one free layer's structure and bands, and the energy to peel it off the crystal", "method": {"name": "r²SCAN+rVV10", "program": "dft", "known_error": "Layers with moments or a Hubbard U are all but untested against measurement, and in our tests of r²SCAN+rVV10 on others its exfoliation energies lay within the wide scatter of measurements for three crystals and 35% under the one measurement for a fourth, and of gapless layers only graphene has been compared, whose work function it put 0.3 eV too low."}, "notes": ["The layer's values leave out spin–orbit coupling.", "The free layer keeps the order of spins that it has within the crystal, and no other was tried.", "r²SCAN can give a metal moments that the real one lacks, so the layer's may be false, and so may the bands that it has with them.", "The shortest contact between the crystal's layers is Se–Se.", "The layer was relaxed with about 14 Å of vacuum between its images, keeping its symmetry, and wasn't tested for distortions or unstable vibrations. Its cell is converged to about 0.3% by its stress, with any steps made between relaxations in fixed cells.", "The space group and the ground state are the bulk crystal's, as are the sizes of the errors in the later notes, though their warnings about the method hold for the layer too.", "The remaining notes are on the crystal's structure and ground state.", "r²SCAN+rVV10 can give a metal moments that are too large, or that the real one lacks, and can choose the wrong order."], "caution": "The crystal's structure or ground state is in some doubt; see the notes after the results.", "structure": {"free_layer": {"layer_group_in_its_standard_setting": "p2/m11", "cell": {"a": 3.661, "b": 12.496, "gamma": 90.0}, "columns": ["element", "x", "y", "height_Å", "moment_within_its_sphere_μB"], "atoms": [["Mn", 0.0, 0.0, 0.0, -3.26], ["Mn", 0.0, 0.5, 0.0, 3.26], ["Hf", 0.5, 0.25, 0.0, 0.0], ["Hf", 0.5, 0.75, 0.0, 0.0], ["Se", 0.0, 0.1599, -1.548, 0.04], ["Se", 0.0, 0.6599, -1.548, -0.04], ["Se", 0.5, 0.4267, -1.465, -0.1], ["Se", 0.5, 0.9267, -1.465, 0.1], ["Se", 0.5, 0.0733, 1.465, 0.1], ["Se", 0.5, 0.5733, 1.465, -0.1], ["Se", 0.0, 0.3401, 1.548, -0.04], ["Se", 0.0, 0.8401, 1.548, 0.04]], "relaxed_in": "r²SCAN+rVV10"}, "bulk_crystal": {"cell": {"a": 6.256, "b": 3.669, "c": 6.072, "beta": 90.54}, "sites": [["Mn", "1a", 0, 0, 0], ["Hf", "1e", 0.5, 0.5, 0], ["Se", "2m", 0.3185, 0, 0.7443], ["Se", "2n", 0.1489, 0.5, 0.2397]], "relaxed_in": "r²SCAN+rVV10", "starting_structure": "a calculated one from the Alexandria database"}}, "values": {"exfoliation_energy_meV_per_Å2": 19.9, "exfoliation_energy_meV_per_atom": 76, "layer_band_gap_eV": 0.0, "layer_work_function_eV": 5.47, "layer_magnetic_order": "antiferromagnetic", "layer_thickness_between_outermost_nuclei_Å": 3.1, "layer_strain_when_freed_percent": {"least": -0.2, "greatest": -0.1}, "layer_spacing_in_the_crystal_Å": 6.07, "shortest_contact_between_layers_Å": 3.68}, "ground_state": {"method": "r²SCAN+rVV10", "program": "dft", "energy_above_hull_meV_per_atom": 55, "magnetic_order": "antiferromagnetic", "kind_of_order_is_decided_in_this_method": false}, "notes_on_the_results": {"notes": ["The layer's bands touch or nearly do, so in this method any gap is under 0.05 eV.", "The cell given is the layer's magnetic one, with 2 times the area of its chemical cell.", "The remaining notes are on the crystal's structure and ground state.", "The magnetic order is undecided, since the lowest states are too close to rank with confidence.", "The ground state's bands, in r²SCAN+rVV10, touch or overlap only slightly, and that functional can close a real gap.", "Spin–orbit coupling takes the ground state's density of states at the Fermi level from 0.04 to 0.16 per eV per atom."]}, "run_times": {"this_property": ["r²SCAN+rVV10 single point, 12 runs (12 atoms, spin-polarised): from 26 s (75 k-points, cell with vacuum) to 3.0 min (825 k-points) on 16 vCPUs, summing to 20 min.", "r²SCAN+rVV10 relaxation in a fixed cell, 4 runs (12 atoms, 75 k-points, spin-polarised, cell with vacuum, 4 steps): 33 to 44 s each on 16 vCPUs (AMD EPYC), summing to 2.5 min.", "r²SCAN+rVV10 single point with band energies, 3 runs (12 atoms, 75 k-points, spin-polarised, cell with vacuum): from 36 s (bands at 29 k-points) to 2.8 min (bands at 112 k-points) on 16 vCPUs, summing to 4.1 min.", "Together these used 7.2 vCPU-hours."]}}